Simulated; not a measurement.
{"series": "Core levels of the products of the adsorption of COS on the metals, nitrides and oxides that meet in selective deposition", "what_changes": "the surface", "about": "These values are gathered from the members' own records, and the series may have further members that aren't given here. A pair of members is compared in the methods that have both. The methods disagree on it if two put it in opposite orders, each by more than any stated margin, and it's otherwise too close to tell if one is within that margin. Signs are counted likewise. A percentage is null where the mean size is within the margin. Agreement between methods doesn't show that they're right.", "quantities": [{"quantity": "S 2p3/2 binding energy from the Fermi level, in eV", "methods_and_checks": ["Plane-wave PAW DFT in VASP 6.6.1, as the difference of total energies with and without a core hole, corrected on a surface for the hole's periodic images. Each functional takes the same structure, which r²SCAN+rVV10 in our DFT code relaxed, mostly from a learned potential's proposal. Each element's binding energies are tied to one measured line, so the functionals' agreement on their size shows little, and it's their changes between members that test them. The runs have a frozen core, and on our test molecules r²SCAN's 2p shifts of Al, Si, P and S were on average 6 to 7% larger than all-electron PySCF's, by up to 0.6 eV, and some metals' were off by as large a share or more. A small shift whose initial- and final-state parts nearly cancel can be off by a larger one. A member with unlike atoms of an element gives the sort that its note names. Unless the quantity names an element, that atom can be of another element from one member to the next, as the one that binds comes first. Outside metals each face has its own zero, its vacuum level, so a change of binding energy between faces includes that of their potentials, and spectra wouldn't show it as it stands. Members can differ in their site and coverage, and their own records have the known errors."], "members": [{"member": "bare Cu(111)", "note": "2p3/2 of S, bonded to 3 Cu of the surface; its sort is unchecked against measurements", "r²SCAN": 160.59, "RPBE": 160.73, "PBEsol": 160.84}, {"member": "bare Co(0001)", "note": "2p3/2 of S, bonded to 3 Co of the surface; its sort is unchecked against measurements", "r²SCAN": 160.85, "RPBE": 161.02, "PBEsol": 161.14}, {"member": "bare Ru(0001)", "note": "2p3/2 of S, bonded to 3 Ru of the surface; its sort is unchecked against measurements", "r²SCAN": 161.49, "RPBE": 161.59, "PBEsol": 161.68}, {"member": "Ru(0001), with a quarter layer of O in hcp hollows (2×2)", "note": "2p3/2 of S, bonded to 3 Ru of the surface; its sort is unchecked against measurements", "r²SCAN": 161.38, "RPBE": 161.5, "PBEsol": 161.62}, {"member": "bare Mo(110)", "note": "2p3/2 of S, bonded to 4 Mo of the surface; its sort is unchecked against measurements", "r²SCAN": 161.61, "RPBE": 161.7, "PBEsol": 161.8}, {"member": "bare W(110)", "note": "2p3/2 of S, bonded to 4 W of the surface; its sort is unchecked against measurements", "r²SCAN": 161.86, "RPBE": 161.96, "PBEsol": 162.05}], "agreement": {"margin": 0.1, "all methods": {"on_each_member's_sign": {"agree": 6, "disagree": 0}, "on_each_pair's_order": {"agree": 14, "disagree": 0, "too_close_to_tell": 1}}, "RPBE against r²SCAN": {"on_each_member's_sign": {"agree": 6, "disagree": 0}, "on_each_pair's_order": {"agree": 14, "disagree": 0, "too_close_to_tell": 1}, "mean_difference": 0.12, "mean_absolute_difference_as_percent_of_the_mean_size": 0.1, "mean_absolute_difference_in_changes_between_members_as_percent_of_their_mean_size": 6.2}, "PBEsol against r²SCAN": {"on_each_member's_sign": {"agree": 6, "disagree": 0}, "on_each_pair's_order": {"agree": 14, "disagree": 0, "too_close_to_tell": 1}, "mean_difference": 0.225, "mean_absolute_difference_as_percent_of_the_mean_size": 0.1, "mean_absolute_difference_in_changes_between_members_as_percent_of_their_mean_size": 8.4}}}, {"quantity": "shift from free COS's S bonded to C, in eV", "methods_and_checks": ["Plane-wave PAW DFT in VASP 6.6.1, as the difference of total energies with and without a core hole, corrected on a surface for the hole's periodic images. Each functional takes the same structure, which r²SCAN+rVV10 in our DFT code relaxed, mostly from a learned potential's proposal. Each element's binding energies are tied to one measured line, so the functionals' agreement on their size shows little, and it's their changes between members that test them. The runs have a frozen core, and on our test molecules r²SCAN's 2p shifts of Al, Si, P and S were on average 6 to 7% larger than all-electron PySCF's, by up to 0.6 eV, and some metals' were off by as large a share or more. A small shift whose initial- and final-state parts nearly cancel can be off by a larger one. A member with unlike atoms of an element gives the sort that its note names. Unless the quantity names an element, that atom can be of another element from one member to the next, as the one that binds comes first. Outside metals each face has its own zero, its vacuum level, so a change of binding energy between faces includes that of their potentials, and spectra wouldn't show it as it stands. Members can differ in their site and coverage, and their own records have the known errors."], "members": [{"member": "bare Cu(111)", "note": "2p3/2 of S, bonded to 3 Cu of the surface; counted from free COS's S bonded to C; its sort is unchecked against measurements", "r²SCAN": -5.25, "RPBE": -5.24, "PBEsol": -4.94}, {"member": "bare Co(0001)", "note": "2p3/2 of S, bonded to 3 Co of the surface; counted from free COS's S bonded to C; its sort is unchecked against measurements", "r²SCAN": -4.82, "RPBE": -4.77, "PBEsol": -4.46}, {"member": "bare Ru(0001)", "note": "2p3/2 of S, bonded to 3 Ru of the surface; counted from free COS's S bonded to C; its sort is unchecked against measurements", "r²SCAN": -4.15, "RPBE": -4.12, "PBEsol": -3.84}, {"member": "Ru(0001), with a quarter layer of O in hcp hollows (2×2)", "note": "2p3/2 of S, bonded to 3 Ru of the surface; counted from free COS's S bonded to C; its sort is unchecked against measurements", "r²SCAN": -4.1, "RPBE": -4.05, "PBEsol": -3.78}, {"member": "bare Mo(110)", "note": "2p3/2 of S, bonded to 4 Mo of the surface; counted from free COS's S bonded to C; its sort is unchecked against measurements", "r²SCAN": -4.45, "RPBE": -4.43, "PBEsol": -4.16}, {"member": "bare W(110)", "note": "2p3/2 of S, bonded to 4 W of the surface; counted from free COS's S bonded to C; its sort is unchecked against measurements", "r²SCAN": -3.91, "RPBE": -3.93, "PBEsol": -3.74}, {"member": "Si(100)-(2×1), with one H on each dimer atom", "note": "2p3/2 of S in COS, bonded to C, and to Si of the surface; counted from free COS's S bonded to C; its sort is unchecked against measurements", "r²SCAN": -3.91, "HSE06": -3.89, "PBEsol": -3.89}, {"member": "hydroxylated monoclinic HfO₂(-111), with 2.3 terminal OH and 2.3 bridging OH per nm²", "note": "2p3/2 of S in COS, bonded to C, and to Hf of the surface; counted from free COS's S bonded to C; its own record has a doubt; its sort is unchecked against measurements", "r²SCAN": -3.29, "HSE06": -3.23, "PBEsol": -3.27}, {"member": "α-cristobalite SiO₂(101) with 2.4 OSiMe₃ and 2.4 OH per nm²", "note": "2p3/2 of S in COS, bonded to C; counted from free COS's S bonded to C; its sort is unchecked against measurements", "r²SCAN": -3.55, "HSE06": -3.5, "PBEsol": -3.5}], "agreement": {"margin": 0.1, "all methods": {"on_each_member's_sign": {"agree": 9, "disagree": 0}, "on_each_pair's_order": {"agree": 30, "disagree": 1, "too_close_to_tell": 5}}, "PBEsol against r²SCAN": {"on_each_member's_sign": {"agree": 9, "disagree": 0}, "on_each_pair's_order": {"agree": 30, "disagree": 1, "too_close_to_tell": 5}, "mean_difference": 0.206, "mean_absolute_difference_as_percent_of_the_mean_size": 4.9, "mean_absolute_difference_in_changes_between_members_as_percent_of_their_mean_size": 22.5}, "RPBE against r²SCAN": {"on_each_member's_sign": {"agree": 6, "disagree": 0}, "on_each_pair's_order": {"agree": 14, "disagree": 0, "too_close_to_tell": 1}, "mean_difference": 0.0233, "mean_absolute_difference_as_percent_of_the_mean_size": 0.7, "mean_absolute_difference_in_changes_between_members_as_percent_of_their_mean_size": 5.2}, "HSE06 against r²SCAN": {"on_each_member's_sign": {"agree": 3, "disagree": 0}, "on_each_pair's_order": {"agree": 3, "disagree": 0}, "mean_difference": 0.0433, "mean_absolute_difference_in_changes_between_members_as_percent_of_their_mean_size": 6.5}}}, {"quantity": "C 1s binding energy from the Fermi level, in eV", "methods_and_checks": ["Plane-wave PAW DFT in VASP 6.6.1, as the difference of total energies with and without a core hole, corrected on a surface for the hole's periodic images. Each functional takes the same structure, which r²SCAN+rVV10 in our DFT code relaxed, mostly from a learned potential's proposal. Each element's binding energies are tied to one measured line, so the functionals' agreement on their size shows little, and it's their changes between members that test them. The runs have a frozen core, and on our test molecules r²SCAN's 2p shifts of Al, Si, P and S were on average 6 to 7% larger than all-electron PySCF's, by up to 0.6 eV, and some metals' were off by as large a share or more. A small shift whose initial- and final-state parts nearly cancel can be off by a larger one. A member with unlike atoms of an element gives the sort that its note names. Unless the quantity names an element, that atom can be of another element from one member to the next, as the one that binds comes first. Outside metals each face has its own zero, its vacuum level, so a change of binding energy between faces includes that of their potentials, and spectra wouldn't show it as it stands. Members can differ in their site and coverage, and their own records have the known errors."], "members": [{"member": "bare Cu(111)", "note": "1s of C in CO, bonded to O, and to 3 Cu of the surface; its sort is unchecked against measurements", "r²SCAN": 285.67, "RPBE": 285.57, "PBEsol": 285.8}, {"member": "bare Co(0001)", "note": "1s of C in CO, bonded to O, and to 3 Co of the surface; its sort is unchecked against measurements", "r²SCAN": 285.22, "RPBE": 285.13, "PBEsol": 285.32}, {"member": "bare Ru(0001)", "note": "1s of C in CO, bonded to O, and to Ru of the surface; its sort is unchecked against measurements", "r²SCAN": 285.59, "RPBE": 285.44, "PBEsol": 285.64}, {"member": "Ru(0001), with a quarter layer of O in hcp hollows (2×2)", "note": "1s of C in CO, bonded to O, and to Ru of the surface; its sort is unchecked against measurements", "r²SCAN": 285.58, "RPBE": 285.44, "PBEsol": 285.65}, {"member": "bare Mo(110)", "note": "1s of C in CO, bonded to O, and to 3 Mo of the surface; its sort is unchecked against measurements", "r²SCAN": 284.7, "RPBE": 284.7, "PBEsol": 284.92}, {"member": "bare W(110)", "note": "1s of C in CO, bonded to O, and to 3 W of the surface; its sort is unchecked against measurements", "r²SCAN": 284.59, "RPBE": 284.62, "PBEsol": 284.84}], "agreement": {"margin": 0.1, "all methods": {"on_each_member's_sign": {"agree": 6, "disagree": 0}, "on_each_pair's_order": {"agree": 11, "disagree": 0, "too_close_to_tell": 4}}, "RPBE against r²SCAN": {"on_each_member's_sign": {"agree": 6, "disagree": 0}, "on_each_pair's_order": {"agree": 11, "disagree": 0, "too_close_to_tell": 4}, "mean_difference": -0.075, "mean_absolute_difference_as_percent_of_the_mean_size": 0.0, "mean_absolute_difference_in_changes_between_members_as_percent_of_their_mean_size": 15.8}, "PBEsol against r²SCAN": {"on_each_member's_sign": {"agree": 6, "disagree": 0}, "on_each_pair's_order": {"agree": 11, "disagree": 0, "too_close_to_tell": 4}, "mean_difference": 0.137, "mean_absolute_difference_as_percent_of_the_mean_size": 0.0, "mean_absolute_difference_in_changes_between_members_as_percent_of_their_mean_size": 17.6}}}, {"quantity": "shift from free COS's C bonded to O and S, in eV", "methods_and_checks": ["Plane-wave PAW DFT in VASP 6.6.1, as the difference of total energies with and without a core hole, corrected on a surface for the hole's periodic images. Each functional takes the same structure, which r²SCAN+rVV10 in our DFT code relaxed, mostly from a learned potential's proposal. Each element's binding energies are tied to one measured line, so the functionals' agreement on their size shows little, and it's their changes between members that test them. The runs have a frozen core, and on our test molecules r²SCAN's 2p shifts of Al, Si, P and S were on average 6 to 7% larger than all-electron PySCF's, by up to 0.6 eV, and some metals' were off by as large a share or more. A small shift whose initial- and final-state parts nearly cancel can be off by a larger one. A member with unlike atoms of an element gives the sort that its note names. Unless the quantity names an element, that atom can be of another element from one member to the next, as the one that binds comes first. Outside metals each face has its own zero, its vacuum level, so a change of binding energy between faces includes that of their potentials, and spectra wouldn't show it as it stands. Members can differ in their site and coverage, and their own records have the known errors."], "members": [{"member": "bare Cu(111)", "note": "1s of C in CO, bonded to O, and to 3 Cu of the surface; counted from free COS's C bonded to O and S; its sort is unchecked against measurements", "r²SCAN": -4.88, "RPBE": -4.85, "PBEsol": -4.51}, {"member": "bare Co(0001)", "note": "1s of C in CO, bonded to O, and to 3 Co of the surface; counted from free COS's C bonded to O and S; its sort is unchecked against measurements", "r²SCAN": -5.16, "RPBE": -5.12, "PBEsol": -4.81}, {"member": "bare Ru(0001)", "note": "1s of C in CO, bonded to O, and to Ru of the surface; counted from free COS's C bonded to O and S; its sort is unchecked against measurements", "r²SCAN": -4.76, "RPBE": -4.72, "PBEsol": -4.41}, {"member": "Ru(0001), with a quarter layer of O in hcp hollows (2×2)", "note": "1s of C in CO, bonded to O, and to Ru of the surface; counted from free COS's C bonded to O and S; its sort is unchecked against measurements", "r²SCAN": -4.61, "RPBE": -4.57, "PBEsol": -4.28}, {"member": "bare Mo(110)", "note": "1s of C in CO, bonded to O, and to 3 Mo of the surface; counted from free COS's C bonded to O and S; its sort is unchecked against measurements", "r²SCAN": -6.07, "RPBE": -5.89, "PBEsol": -5.57}, {"member": "bare W(110)", "note": "1s of C in CO, bonded to O, and to 3 W of the surface; counted from free COS's C bonded to O and S; its sort is unchecked against measurements", "r²SCAN": -5.9, "RPBE": -5.73, "PBEsol": -5.47}, {"member": "Si(100)-(2×1), with one H on each dimer atom", "note": "1s of C in COS, bonded to O and S, and to Si of the surface; counted from free COS's C bonded to O and S; its own record has a doubt; its sort is unchecked against measurements. Its energy was slow to settle, probably as electrons drifted into a level that the hole pulls down, so every functional's value may include some or all of that transfer.", "r²SCAN": -4.22, "HSE06": -4.24, "PBEsol": -4.09}, {"member": "hydroxylated monoclinic HfO₂(-111), with 2.3 terminal OH and 2.3 bridging OH per nm²", "note": "1s of C in COS, bonded to O and S, and to O of the surface; counted from free COS's C bonded to O and S; its own record has a doubt; its sort is unchecked against measurements. Its energy was slow to settle, probably as electrons drifted into a level that the hole pulls down, so every functional's value may include some or all of that transfer.", "HSE06": -1.17, "PBEsol": -1.25}, {"member": "α-cristobalite SiO₂(101) with 2.4 OSiMe₃ and 2.4 OH per nm²", "note": "1s of C in COS, bonded to O and S, and to C of the surface; counted from free COS's C bonded to O and S; its own record has a doubt; its sort is unchecked against measurements. Its energy was slow to settle, probably as electrons drifted into a level that the hole pulls down, so every functional's value may include some or all of that transfer.", "r²SCAN": -2.74, "HSE06": -2.83, "PBEsol": -2.67}]}, {"quantity": "O 1s binding energy from the Fermi level, in eV", "methods_and_checks": ["Plane-wave PAW DFT in VASP 6.6.1, as the difference of total energies with and without a core hole, corrected on a surface for the hole's periodic images. Each functional takes the same structure, which r²SCAN+rVV10 in our DFT code relaxed, mostly from a learned potential's proposal. Each element's binding energies are tied to one measured line, so the functionals' agreement on their size shows little, and it's their changes between members that test them. The runs have a frozen core, and on our test molecules r²SCAN's 2p shifts of Al, Si, P and S were on average 6 to 7% larger than all-electron PySCF's, by up to 0.6 eV, and some metals' were off by as large a share or more. A small shift whose initial- and final-state parts nearly cancel can be off by a larger one. A member with unlike atoms of an element gives the sort that its note names. Unless the quantity names an element, that atom can be of another element from one member to the next, as the one that binds comes first. Outside metals each face has its own zero, its vacuum level, so a change of binding energy between faces includes that of their potentials, and spectra wouldn't show it as it stands. Members can differ in their site and coverage, and their own records have the known errors."], "members": [{"member": "bare Cu(111)", "note": "1s of O in CO, bonded to C; its sort is unchecked against measurements", "r²SCAN": 531.41, "RPBE": 531.4, "PBEsol": 531.49}, {"member": "bare Co(0001)", "note": "1s of O in CO, bonded to C; its sort is unchecked against measurements", "r²SCAN": 530.76, "RPBE": 530.72, "PBEsol": 530.78}, {"member": "bare Ru(0001)", "note": "1s of O in CO, bonded to C; its sort is unchecked against measurements", "r²SCAN": 531.72, "RPBE": 531.7, "PBEsol": 531.76}, {"member": "Ru(0001), with a quarter layer of O in hcp hollows (2×2)", "note": "1s of O in CO, bonded to C; its sort is unchecked against measurements", "r²SCAN": 531.85, "RPBE": 531.83, "PBEsol": 531.89}, {"member": "bare Mo(110)", "note": "1s of O in CO, bonded to C, and to Mo of the surface; its sort is unchecked against measurements", "r²SCAN": 530.94, "RPBE": 530.97, "PBEsol": 531.1}, {"member": "bare W(110)", "note": "1s of O in CO, bonded to C, and to 2 W of the surface; its sort is unchecked against measurements", "r²SCAN": 531.7, "RPBE": 531.73, "PBEsol": 531.89}], "agreement": {"margin": 0.1, "all methods": {"on_each_member's_sign": {"agree": 6, "disagree": 0}, "on_each_pair's_order": {"agree": 13, "disagree": 0, "too_close_to_tell": 2}}, "RPBE against r²SCAN": {"on_each_member's_sign": {"agree": 6, "disagree": 0}, "on_each_pair's_order": {"agree": 13, "disagree": 0, "too_close_to_tell": 2}, "mean_difference": -0.005, "mean_absolute_difference_as_percent_of_the_mean_size": 0.0, "mean_absolute_difference_in_changes_between_members_as_percent_of_their_mean_size": 6.3}, "PBEsol against r²SCAN": {"on_each_member's_sign": {"agree": 6, "disagree": 0}, "on_each_pair's_order": {"agree": 13, "disagree": 0, "too_close_to_tell": 2}, "mean_difference": 0.0883, "mean_absolute_difference_as_percent_of_the_mean_size": 0.0, "mean_absolute_difference_in_changes_between_members_as_percent_of_their_mean_size": 15.5}}}, {"quantity": "shift from free COS's O bonded to C, in eV", "methods_and_checks": ["Plane-wave PAW DFT in VASP 6.6.1, as the difference of total energies with and without a core hole, corrected on a surface for the hole's periodic images. Each functional takes the same structure, which r²SCAN+rVV10 in our DFT code relaxed, mostly from a learned potential's proposal. Each element's binding energies are tied to one measured line, so the functionals' agreement on their size shows little, and it's their changes between members that test them. The runs have a frozen core, and on our test molecules r²SCAN's 2p shifts of Al, Si, P and S were on average 6 to 7% larger than all-electron PySCF's, by up to 0.6 eV, and some metals' were off by as large a share or more. A small shift whose initial- and final-state parts nearly cancel can be off by a larger one. A member with unlike atoms of an element gives the sort that its note names. Unless the quantity names an element, that atom can be of another element from one member to the next, as the one that binds comes first. Outside metals each face has its own zero, its vacuum level, so a change of binding energy between faces includes that of their potentials, and spectra wouldn't show it as it stands. Members can differ in their site and coverage, and their own records have the known errors."], "members": [{"member": "bare Cu(111)", "note": "1s of O in CO, bonded to C; counted from free COS's O bonded to C; its sort is unchecked against measurements", "r²SCAN": -4.17, "RPBE": -4.27, "PBEsol": -4.01}, {"member": "bare Co(0001)", "note": "1s of O in CO, bonded to C; counted from free COS's O bonded to C; its sort is unchecked against measurements", "r²SCAN": -4.65, "RPBE": -4.77, "PBEsol": -4.53}, {"member": "bare Ru(0001)", "note": "1s of O in CO, bonded to C; counted from free COS's O bonded to C; its sort is unchecked against measurements", "r²SCAN": -3.66, "RPBE": -3.71, "PBEsol": -3.48}, {"member": "Ru(0001), with a quarter layer of O in hcp hollows (2×2)", "note": "1s of O in CO, bonded to C; counted from free COS's O bonded to C; its sort is unchecked against measurements", "r²SCAN": -3.37, "RPBE": -3.43, "PBEsol": -3.22}, {"member": "bare Mo(110)", "note": "1s of O in CO, bonded to C, and to Mo of the surface; counted from free COS's O bonded to C; its sort is unchecked against measurements", "r²SCAN": -4.85, "RPBE": -4.86, "PBEsol": -4.58}, {"member": "bare W(110)", "note": "1s of O in CO, bonded to C, and to 2 W of the surface; counted from free COS's O bonded to C; its sort is unchecked against measurements", "r²SCAN": -3.81, "RPBE": -3.87, "PBEsol": -3.61}, {"member": "Si(100)-(2×1), with one H on each dimer atom", "note": "1s of O in COS, bonded to C; counted from free COS's O bonded to C; its own record has a doubt; its sort is unchecked against measurements. Its energy was slow to settle, probably as electrons drifted into a level that the hole pulls down, so every functional's value may include some or all of that transfer.", "r²SCAN": -4.69, "HSE06": -4.67, "PBEsol": -4.64}, {"member": "hydroxylated monoclinic HfO₂(-111), with 2.3 terminal OH and 2.3 bridging OH per nm²", "note": "1s of O in COS, bonded to C, and to Hf of the surface; counted from free COS's O bonded to C; its own record has a doubt; its sort is unchecked against measurements", "r²SCAN": -2.91, "HSE06": -2.88, "PBEsol": -2.9}, {"member": "α-cristobalite SiO₂(101) with 2.4 OSiMe₃ and 2.4 OH per nm²", "note": "1s of O in COS, bonded to C, and to Si of the surface; counted from free COS's O bonded to C; its sort is unchecked against measurements", "r²SCAN": -2.58, "HSE06": -2.58, "PBEsol": -2.56}], "agreement": {"margin": 0.1, "all methods": {"on_each_member's_sign": {"agree": 9, "disagree": 0}, "on_each_pair's_order": {"agree": 33, "disagree": 0, "too_close_to_tell": 3}}, "PBEsol against r²SCAN": {"on_each_member's_sign": {"agree": 9, "disagree": 0}, "on_each_pair's_order": {"agree": 33, "disagree": 0, "too_close_to_tell": 3}, "mean_difference": 0.129, "mean_absolute_difference_as_percent_of_the_mean_size": 3.3, "mean_absolute_difference_in_changes_between_members_as_percent_of_their_mean_size": 10.7}, "RPBE against r²SCAN": {"on_each_member's_sign": {"agree": 6, "disagree": 0}, "on_each_pair's_order": {"agree": 14, "disagree": 0, "too_close_to_tell": 1}, "mean_difference": -0.0667, "mean_absolute_difference_as_percent_of_the_mean_size": 1.6, "mean_absolute_difference_in_changes_between_members_as_percent_of_their_mean_size": 6.5}, "HSE06 against r²SCAN": {"on_each_member's_sign": {"agree": 3, "disagree": 0}, "on_each_pair's_order": {"agree": 3, "disagree": 0}, "mean_difference": 0.0167, "mean_absolute_difference_as_percent_of_the_mean_size": 0.5, "mean_absolute_difference_in_changes_between_members_as_percent_of_their_mean_size": 1.4}}}, {"quantity": "shift from the substrate's own line, of a surface atom that the species has changed, in eV", "methods_and_checks": ["Plane-wave PAW DFT in VASP 6.6.1, as the difference of total energies with and without a core hole, corrected on a surface for the hole's periodic images. Each functional takes the same structure, which r²SCAN+rVV10 in our DFT code relaxed, mostly from a learned potential's proposal. Each element's binding energies are tied to one measured line, so the functionals' agreement on their size shows little, and it's their changes between members that test them. The runs have a frozen core, and on our test molecules r²SCAN's 2p shifts of Al, Si, P and S were on average 6 to 7% larger than all-electron PySCF's, by up to 0.6 eV, and some metals' were off by as large a share or more. A small shift whose initial- and final-state parts nearly cancel can be off by a larger one. A member with unlike atoms of an element gives the sort that its note names. Unless the quantity names an element, that atom can be of another element from one member to the next, as the one that binds comes first. Outside metals each face has its own zero, its vacuum level, so a change of binding energy between faces includes that of their potentials, and spectra wouldn't show it as it stands. Members can differ in their site and coverage, and their own records have the known errors."], "members": [{"member": "bare Cu(111)", "note": "2p3/2 of surface Cu bonded to 9 Cu, and to C of the species; its sort is unchecked against measurements", "r²SCAN": 0.24, "RPBE": 0.23, "PBEsol": 0.23}, {"member": "bare Co(0001)", "note": "2p3/2 of surface Co bonded to 9 Co, and to C of the species; its own record has a doubt; its sort is unchecked against measurements", "r²SCAN": -0.09, "RPBE": -0.12, "PBEsol": -0.14}, {"member": "bare Ru(0001)", "note": "3d5/2 of surface Ru bonded to 9 Ru, and to C of the species; its sort is unchecked against measurements", "r²SCAN": -0.06, "RPBE": -0.07, "PBEsol": -0.09}, {"member": "Ru(0001), with a quarter layer of O in hcp hollows (2×2)", "note": "3d5/2 of surface Ru bonded to 9 Ru, and to C of the species; its sort is unchecked against measurements", "r²SCAN": -0.26, "RPBE": -0.23, "PBEsol": -0.25}, {"member": "bare Mo(110)", "note": "3d5/2 of surface Mo bonded to 10 Mo, and to C of the species; its sort is unchecked against measurements", "r²SCAN": -0.14, "RPBE": -0.16, "PBEsol": -0.17}, {"member": "bare W(110)", "note": "4f7/2 of surface W bonded to 10 W, and to C of the species; its sort is unchecked against measurements", "r²SCAN": -0.2, "RPBE": -0.19, "PBEsol": -0.19}, {"member": "Si(100)-(2×1), with one H on each dimer atom", "note": "2p3/2 of surface Si bonded to H and 2 Si, and to C of the species; its sort is unchecked against measurements", "r²SCAN": 0.5, "HSE06": 0.5, "PBEsol": 0.4}, {"member": "hydroxylated monoclinic HfO₂(-111), with 2.3 terminal OH and 2.3 bridging OH per nm²", "note": "4f7/2 of surface Hf bonded to 6 O, and to O of the species; its own record has a doubt; its sort is unchecked against measurements", "r²SCAN": 0.18, "HSE06": 0.2, "PBEsol": 0.15}, {"member": "α-cristobalite SiO₂(101) with 2.4 OSiMe₃ and 2.4 OH per nm²", "note": "2p3/2 of surface Si bonded to O and 2 C, and to O of the species; its sort is unchecked against measurements", "r²SCAN": -1.07, "HSE06": -1.05, "PBEsol": -0.93}], "agreement": {"margin": 0.1, "all methods": {"on_each_member's_sign": {"agree": 7, "disagree": 0, "too_close_to_tell": 2}, "on_each_pair's_order": {"agree": 27, "disagree": 0, "too_close_to_tell": 9}}, "PBEsol against r²SCAN": {"on_each_member's_sign": {"agree": 7, "disagree": 0, "too_close_to_tell": 2}, "on_each_pair's_order": {"agree": 27, "disagree": 0, "too_close_to_tell": 9}, "mean_difference": -0.01, "mean_absolute_difference_as_percent_of_the_mean_size": 15.0, "mean_absolute_difference_in_changes_between_members_as_percent_of_their_mean_size": 14.4}, "RPBE against r²SCAN": {"on_each_member's_sign": {"agree": 4, "disagree": 0, "too_close_to_tell": 2}, "on_each_pair's_order": {"agree": 8, "disagree": 0, "too_close_to_tell": 7}, "mean_difference": -0.005, "mean_absolute_difference_as_percent_of_the_mean_size": 11.1, "mean_absolute_difference_in_changes_between_members_as_percent_of_their_mean_size": 13.1}, "HSE06 against r²SCAN": {"on_each_member's_sign": {"agree": 3, "disagree": 0}, "on_each_pair's_order": {"agree": 3, "disagree": 0}, "mean_difference": 0.0133, "mean_absolute_difference_as_percent_of_the_mean_size": 2.3, "mean_absolute_difference_in_changes_between_members_as_percent_of_their_mean_size": 1.3}}}, {"quantity": "S 2p3/2 binding energy from the clean face's vacuum level, in eV", "methods_and_checks": ["Plane-wave PAW DFT in VASP 6.6.1, as the difference of total energies with and without a core hole, corrected on a surface for the hole's periodic images. Each functional takes the same structure, which r²SCAN+rVV10 in our DFT code relaxed, mostly from a learned potential's proposal. Each element's binding energies are tied to one measured line, so the functionals' agreement on their size shows little, and it's their changes between members that test them. The runs have a frozen core, and on our test molecules r²SCAN's 2p shifts of Al, Si, P and S were on average 6 to 7% larger than all-electron PySCF's, by up to 0.6 eV, and some metals' were off by as large a share or more. A small shift whose initial- and final-state parts nearly cancel can be off by a larger one. A member with unlike atoms of an element gives the sort that its note names. Unless the quantity names an element, that atom can be of another element from one member to the next, as the one that binds comes first. Outside metals each face has its own zero, its vacuum level, so a change of binding energy between faces includes that of their potentials, and spectra wouldn't show it as it stands. Members can differ in their site and coverage, and their own records have the known errors."], "members": [{"member": "Si(100)-(2×1), with one H on each dimer atom", "note": "2p3/2 of S in COS, bonded to C, and to Si of the surface; its sort is unchecked against measurements", "r²SCAN": 166.78, "HSE06": 166.78, "PBEsol": 166.81}, {"member": "hydroxylated monoclinic HfO₂(-111), with 2.3 terminal OH and 2.3 bridging OH per nm²", "note": "2p3/2 of S in COS, bonded to C, and to Hf of the surface; its own record has a doubt; its sort is unchecked against measurements", "r²SCAN": 167.4, "HSE06": 167.44, "PBEsol": 167.43}, {"member": "α-cristobalite SiO₂(101) with 2.4 OSiMe₃ and 2.4 OH per nm²", "note": "2p3/2 of S in COS, bonded to C; its sort is unchecked against measurements", "r²SCAN": 167.14, "HSE06": 167.17, "PBEsol": 167.2}], "agreement": {"margin": 0.1, "all methods": {"on_each_member's_sign": {"agree": 3, "disagree": 0}, "on_each_pair's_order": {"agree": 3, "disagree": 0}}, "HSE06 against r²SCAN": {"on_each_member's_sign": {"agree": 3, "disagree": 0}, "on_each_pair's_order": {"agree": 3, "disagree": 0}, "mean_difference": 0.0233, "mean_absolute_difference_as_percent_of_the_mean_size": 0.0, "mean_absolute_difference_in_changes_between_members_as_percent_of_their_mean_size": 6.5}, "PBEsol against r²SCAN": {"on_each_member's_sign": {"agree": 3, "disagree": 0}, "on_each_pair's_order": {"agree": 3, "disagree": 0}, "mean_difference": 0.04, "mean_absolute_difference_as_percent_of_the_mean_size": 0.0, "mean_absolute_difference_in_changes_between_members_as_percent_of_their_mean_size": 4.8}}}, {"quantity": "C 1s binding energy from the clean face's vacuum level, in eV", "methods_and_checks": ["Plane-wave PAW DFT in VASP 6.6.1, as the difference of total energies with and without a core hole, corrected on a surface for the hole's periodic images. Each functional takes the same structure, which r²SCAN+rVV10 in our DFT code relaxed, mostly from a learned potential's proposal. Each element's binding energies are tied to one measured line, so the functionals' agreement on their size shows little, and it's their changes between members that test them. The runs have a frozen core, and on our test molecules r²SCAN's 2p shifts of Al, Si, P and S were on average 6 to 7% larger than all-electron PySCF's, by up to 0.6 eV, and some metals' were off by as large a share or more. A small shift whose initial- and final-state parts nearly cancel can be off by a larger one. A member with unlike atoms of an element gives the sort that its note names. Unless the quantity names an element, that atom can be of another element from one member to the next, as the one that binds comes first. Outside metals each face has its own zero, its vacuum level, so a change of binding energy between faces includes that of their potentials, and spectra wouldn't show it as it stands. Members can differ in their site and coverage, and their own records have the known errors."], "members": [{"member": "Si(100)-(2×1), with one H on each dimer atom", "note": "1s of C in COS, bonded to O and S, and to Si of the surface; its own record has a doubt; its sort is unchecked against measurements. Its energy was slow to settle, probably as electrons drifted into a level that the hole pulls down, so every functional's value may include some or all of that transfer.", "r²SCAN": 291.18, "HSE06": 291.44, "PBEsol": 291.15}, {"member": "hydroxylated monoclinic HfO₂(-111), with 2.3 terminal OH and 2.3 bridging OH per nm²", "note": "1s of C in COS, bonded to O and S, and to O of the surface; its own record has a doubt; its sort is unchecked against measurements. Its energy was slow to settle, probably as electrons drifted into a level that the hole pulls down, so every functional's value may include some or all of that transfer.", "HSE06": 294.52, "PBEsol": 293.98}, {"member": "α-cristobalite SiO₂(101) with 2.4 OSiMe₃ and 2.4 OH per nm²", "note": "1s of C in COS, bonded to O and S, and to C of the surface; its own record has a doubt; its sort is unchecked against measurements. Its energy was slow to settle, probably as electrons drifted into a level that the hole pulls down, so every functional's value may include some or all of that transfer.", "r²SCAN": 292.66, "HSE06": 292.85, "PBEsol": 292.56}]}, {"quantity": "O 1s binding energy from the clean face's vacuum level, in eV", "methods_and_checks": ["Plane-wave PAW DFT in VASP 6.6.1, as the difference of total energies with and without a core hole, corrected on a surface for the hole's periodic images. Each functional takes the same structure, which r²SCAN+rVV10 in our DFT code relaxed, mostly from a learned potential's proposal. Each element's binding energies are tied to one measured line, so the functionals' agreement on their size shows little, and it's their changes between members that test them. The runs have a frozen core, and on our test molecules r²SCAN's 2p shifts of Al, Si, P and S were on average 6 to 7% larger than all-electron PySCF's, by up to 0.6 eV, and some metals' were off by as large a share or more. A small shift whose initial- and final-state parts nearly cancel can be off by a larger one. A member with unlike atoms of an element gives the sort that its note names. Unless the quantity names an element, that atom can be of another element from one member to the next, as the one that binds comes first. Outside metals each face has its own zero, its vacuum level, so a change of binding energy between faces includes that of their potentials, and spectra wouldn't show it as it stands. Members can differ in their site and coverage, and their own records have the known errors."], "members": [{"member": "Si(100)-(2×1), with one H on each dimer atom", "note": "1s of O in COS, bonded to C; its own record has a doubt; its sort is unchecked against measurements. Its energy was slow to settle, probably as electrons drifted into a level that the hole pulls down, so every functional's value may include some or all of that transfer.", "r²SCAN": 535.74, "HSE06": 535.73, "PBEsol": 535.78}, {"member": "hydroxylated monoclinic HfO₂(-111), with 2.3 terminal OH and 2.3 bridging OH per nm²", "note": "1s of O in COS, bonded to C, and to Hf of the surface; its own record has a doubt; its sort is unchecked against measurements", "r²SCAN": 537.52, "HSE06": 537.51, "PBEsol": 537.52}, {"member": "α-cristobalite SiO₂(101) with 2.4 OSiMe₃ and 2.4 OH per nm²", "note": "1s of O in COS, bonded to C, and to Si of the surface; its sort is unchecked against measurements", "r²SCAN": 537.85, "HSE06": 537.81, "PBEsol": 537.86}], "agreement": {"margin": 0.1, "all methods": {"on_each_member's_sign": {"agree": 3, "disagree": 0}, "on_each_pair's_order": {"agree": 3, "disagree": 0}}, "HSE06 against r²SCAN": {"on_each_member's_sign": {"agree": 3, "disagree": 0}, "on_each_pair's_order": {"agree": 3, "disagree": 0}, "mean_difference": -0.02, "mean_absolute_difference_as_percent_of_the_mean_size": 0.0, "mean_absolute_difference_in_changes_between_members_as_percent_of_their_mean_size": 1.4}, "PBEsol against r²SCAN": {"on_each_member's_sign": {"agree": 3, "disagree": 0}, "on_each_pair's_order": {"agree": 3, "disagree": 0}, "mean_difference": 0.0167, "mean_absolute_difference_as_percent_of_the_mean_size": 0.0, "mean_absolute_difference_in_changes_between_members_as_percent_of_their_mean_size": 1.9}}}]}